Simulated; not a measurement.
{"material": "VRh₃ on GaSb(110)", "family": "metallic compounds on III–V and II–VI semiconductors", "design": {"semiconductor": "GaSb", "face": "(110)", "contact": "VRh3"}, "name": "VRh₃ on GaSb(110)", "semiconductor": "GaSb", "semiconductor_face": "(110)", "contact": "VRh3", "contact_structure": "relaxed from COD 1523066", "contact_space_group": "Pm-3m", "spin": "none, so any magnetic order is left out", "terminating_element": null, "segregated_element": null, "method": "Periodic cells of alternating semiconductor and contact, each with two interfaces and its own orientation of the contact, which takes the strain. The learned potential PET-MAD chose each cell's endings and arrangement. Our DFT code then relaxed all but the semiconductor's middle in r²SCAN (PAW, 480 eV). A barrier joins r²SCAN's Fermi level to the bulk's HSE06 band edges through the electrostatic potential in that middle, with spin–orbit coupling in the valence edge. It and the interface energy are means of the cell's two interfaces. The interface energy is against the bulk semiconductor and the strained contact, whose strain energy is the learned potential's, at the chemical potentials given, which are in the middle of any range that is left free, and against the pure element for any added atoms. That with no reservoir has each cell at the potentials that favour it least, of those that the two crystals allow. A relaxation has settled once its forces are under 0.12 eV/Å and the next step promises under 0.03 eV, or once they are under 0.35 eV/Å and two steps have gained under 0.03 eV.", "check_against_measurements": {"summary": "This method failed its comparison with measurements on such contacts. Against 47 published barriers of cleanly laid contacts on III–V crystals, nearly all pure metals and two on an antimony-covered face, it was 0.30 eV off (root mean square), and 0.19 eV too low on average. The difference between two contacts on one crystal was 0.22 eV off, which is worse than the 0.17 eV of predicting none, though the difference between two semiconductors under one metal did beat that. These compounds, the ordered alloys and interface energies are unchecked. So these values are this method's, and aren't known to be a real contact's.", "properties": {}}, "notes": ["every interface is clean and at 0 K; the search lets the outer 3 to 4 Å of each crystal mix, which for a reactive metal can take up most or all of the contact, as that may be only 11 Å thick", "the search is short and can miss the lowest arrangement, and the barriers have no image lowering or band bending", "the k-mesh is shifted to leave out the zone's centre, so states at a band's very edge aren't sampled; a negative barrier means that the Fermi level lies in the band, and its size is rough", "VASP supplied the band edges' small steps from the k-mesh to the true extrema, and the spin–orbit shift"], "caution": "Some of these results are doubtful; see the notes after them.", "electron_barrier_eV": 0.4, "hole_barrier_eV": 0.14, "hse06_band_gap_eV": 0.54, "interface_energy_J_per_m2": 0.46, "interface_energy_with_no_reservoir_J_per_m2": 0.73, "values_are": "means over the cells", "cells_without_a_result": 0, "barrier_standard_error_eV": 0.14, "barrier_standard_error_is": "from the 0.14 eV by which such a contact's cells usually scatter", "chemical_potentials_against_the_elements_eV": {"Ga": -0.23, "Sb": -0.23, "V": -0.83, "Rh": -0.28}, "cells": [{"contact_face": "(110)", "contact_strains_percent": [-0.5, -0.5], "area_angstrom2": 79.8, "formula": "Ga37Rh69Sb36V20", "electron_barrier_eV": 0.4, "hole_barrier_eV": 0.14, "interface_energy_J_per_m2": 0.46, "k_mesh": [4, 4, 1], "largest_force_eV_per_angstrom": 0.113, "relaxation_settled": true, "thickest_mixed_layer_angstrom": 2.2, "contact_atoms": 89, "contact_atoms_over_3.6_angstrom_from_the_semiconductors": 52, "structure_from_the_learned_potential": {"lattice_angstrom": [[4.336, 6.132, 0.0], [-8.672, 6.132, 0.0], [-3.064, 1.721, 40.429]], "species": ["Rh", "Rh", "Rh", "Rh", "Rh", "Rh", "Rh", "Rh", "V", "V", "V", "Rh", "V", "Rh", "Rh", "Rh", "Rh", "Rh", "Rh", "Rh", "Rh", "Ga", "Rh", "Sb", "Ga", "Ga", "Sb", "Sb", "Rh", "Rh", "Rh", "Sb", "Ga", "Ga", "Sb", "Sb", "Ga", "Ga", "Sb", "Ga", "Sb", "Sb", "Ga", "Sb", "Sb", "Sb", "Ga", "Ga", "Ga", "Sb", "Sb", "Sb", "Ga", "Ga", "Ga", "Sb", "Sb", "Sb", "Ga", "Ga", "Ga", "Sb", "Sb", "Sb", "Ga", "Ga", "Ga", "Sb", "Sb", "Sb", "Ga", "Ga", "Ga", "Sb", "Sb", "Sb", "Ga", "Ga", "Ga", "Sb", "Sb", "Ga", "Ga", "Sb", "Ga", "Ga", "Sb", "Ga", "Sb", "Ga", "Sb", "Rh", "Rh", "Sb", "Ga", "Sb", "Ga", "Ga", "Sb", "Rh", "Rh", "Rh", "Ga", "Rh", "Rh", "Rh", "Rh", "Rh", "Rh", "V", "Rh", "V", "V", "V", "Rh", "Rh", "Rh", "Rh", "Rh", "Rh", "Rh", "Rh", "Rh", "Rh", "Rh", "Rh", "V", "V", "V", "V", "Rh", "Rh", "Rh", "Rh", "Rh", "Rh", "Rh", "Rh", "Rh", "Rh", "Rh", "Rh", "V", "V", "V", "V", "Rh", "Rh", "Rh", "Rh", "Rh", "Rh", "Rh", "Rh", "Rh", "Rh", "Rh", "Rh", "V", "V", "V", "V"], "cartesian_positions_angstrom": [[-5.992, 9.52, -16.245], [-1.663, 1.849, -16.206], [-8.158, 6.475, -16.225], [0.518, 4.924, -16.186], [-6.001, 4.928, -16.167], [-3.817, 3.37, -16.166], [-1.636, 6.445, -16.149], [-3.827, 8.0, -16.164], [0.516, 2.654, -14.959], [2.688, 5.702, -14.937], [-3.846, 5.703, -14.895], [-3.868, 10.332, -14.916], [-1.69, 8.754, -14.863], [-6.012, 7.25, -14.9], [-1.616, 4.094, -14.801], [0.576, 7.195, -14.773], [2.491, 3.573, -13.644], [0.338, 0.559, -13.587], [-3.961, 3.47, -13.524], [-1.765, 6.455, -13.507], [-6.107, 5.0, -13.418], [0.407, 5.027, -13.427], [-3.922, 8.067, -13.381], [-1.739, 2.006, -13.027], [-4.151, 10.585, -12.407], [-3.86, 5.72, -12.246], [-6.225, 7.439, -12.044], [-1.64, 8.616, -12.01], [0.52, 7.07, -11.836], [0.446, 3.073, -11.858], [-2.17, 4.137, -11.319], [-0.064, 5.111, -10.223], [-2.756, 2.181, -10.049], [2.029, 3.073, -9.854], [-4.413, 10.693, -9.73], [-4.155, 4.791, -9.67], [-2.075, 9.471, -9.532], [0.046, 6.031, -7.632], [-6.531, 7.702, -7.63], [-4.331, 12.266, -7.589], [2.161, 7.618, -7.571], [-2.05, 7.69, -7.579], [-4.265, 6.266, -7.509], [-4.336, 4.599, -5.42], [-4.336, 10.731, -5.42], [0.0, 4.599, -5.42], [-2.168, 9.198, -5.42], [-6.504, 9.198, -5.42], [-2.168, 3.066, -5.42], [-2.168, 7.665, -3.252], [-6.504, 7.665, -3.252], [-2.168, 1.533, -3.252], [-4.336, 6.132, -3.252], [-4.336, 12.264, -3.252], [0.0, 6.132, -3.252], [-4.336, 4.599, -1.084], [-4.336, 10.731, -1.084], [0.0, 4.599, -1.084], [-2.168, 9.198, -1.084], [-6.504, 9.198, -1.084], [-2.168, 3.066, -1.084], [-2.168, 7.665, 1.084], [-6.504, 7.665, 1.084], [-2.168, 1.533, 1.084], [-4.336, 6.132, 1.084], [4.336, 6.132, 1.084], [0.0, 6.132, 1.084], [-4.336, 4.599, 3.252], [-4.336, 10.731, 3.252], [0.0, 4.599, 3.252], [-2.168, 9.198, 3.252], [-6.504, 9.198, 3.252], [-2.168, 3.066, 3.252], [-2.168, 7.665, 5.42], [-6.504, 7.665, 5.42], [-2.168, 1.533, 5.42], [-4.336, 6.132, 5.42], [4.336, 6.132, 5.42], [0.0, 6.132, 5.42], [-4.367, 10.634, 7.522], [-4.29, 4.578, 7.524], [2.1, 3.07, 7.558], [-2.108, 9.196, 7.603], [-0.014, 4.629, 7.65], [-2.165, 2.999, 7.708], [-4.264, 6.227, 9.555], [-6.628, 7.473, 9.578], [4.092, 6.07, 9.597], [-2.046, 7.699, 9.785], [0.575, 5.908, 9.928], [-2.496, 2.64, 10.408], [2.493, 6.374, 11.339], [-0.162, 7.449, 11.706], [-4.649, 10.44, 12.001], [-0.304, 2.421, 12.051], [-4.281, 5.444, 12.122], [-6.646, 7.313, 12.247], [-2.231, 8.774, 12.332], [-0.175, 5.208, 13.2], [-6.709, 5.015, 13.353], [1.79, 3.479, 13.392], [-4.623, 8.166, 13.492], [-2.542, 1.811, 13.522], [-2.367, 6.514, 13.595], [-0.183, 0.416, 13.598], [-4.464, 3.399, 13.687], [-0.505, 2.872, 14.741], [1.818, 5.843, 14.878], [-4.669, 5.855, 14.93], [-4.715, 10.42, 14.882], [-2.48, 8.907, 14.941], [-6.82, 7.414, 14.918], [-2.536, 4.332, 14.968], [-0.403, 7.411, 15.048], [-6.887, 5.107, 16.154], [1.762, 3.521, 16.143], [-0.37, 0.554, 16.208], [-4.678, 8.165, 16.215], [-0.352, 5.1, 16.234], [-2.527, 6.625, 16.253], [-2.557, 2.017, 16.231], [-4.711, 3.582, 16.285], [-4.729, 10.483, 17.51], [-0.379, 7.405, 17.597], [-6.868, 7.398, 17.533], [-2.528, 4.328, 17.566], [-2.546, 8.951, 17.564], [1.804, 5.875, 17.507], [-4.727, 5.874, 17.558], [-0.378, 2.795, 17.532], [-4.706, 3.578, 18.927], [-6.886, 5.1, 18.871], [-0.369, 0.505, 18.888], [-2.54, 2.034, 18.897], [-2.555, 6.634, 18.913], [-4.715, 8.185, 18.892], [1.786, 3.571, 18.862], [-0.373, 5.104, 18.891], [-2.551, 8.944, 20.235], [1.804, 5.863, 20.224], [-4.727, 5.882, 20.239], [-0.366, 2.8, 20.219], [-0.377, 7.403, 20.243], [-4.711, 10.469, 20.228], [-2.54, 4.343, 20.229], [-6.875, 7.407, 20.226], [-2.539, 2.038, 21.552], [-4.718, 3.577, 21.576], [-6.886, 5.106, 21.572], [-0.371, 0.505, 21.577], [-0.373, 5.104, 21.542], [-2.548, 6.645, 21.569], [-4.711, 8.172, 21.584], [1.798, 3.567, 21.568], [-0.379, 7.409, 22.886], [-4.711, 10.469, 22.934], [-2.552, 4.349, 22.872], [-6.873, 7.404, 22.933], [1.808, 5.874, 22.89], [-2.545, 8.942, 22.934], [-0.366, 2.805, 22.907], [-4.715, 5.872, 22.965]]}, "structure_relaxed_in_r2scan": {"lattice_angstrom": [[4.336, 6.132, 0.0], [-8.672, 6.132, 0.0], [-3.067, 1.708, 40.417]], "species": ["Rh", "Rh", "Rh", "Rh", "Rh", "Rh", "Rh", "Rh", "V", "V", "V", "Rh", "V", "Rh", "Rh", "Rh", "Rh", "Rh", "Rh", "Rh", "Rh", "Ga", "Rh", "Sb", "Ga", "Ga", "Sb", "Sb", "Rh", "Rh", "Rh", "Sb", "Ga", "Ga", "Sb", "Sb", "Ga", "Ga", "Sb", "Ga", "Sb", "Sb", "Ga", "Sb", "Sb", "Sb", "Ga", "Ga", "Ga", "Sb", "Sb", "Sb", "Ga", "Ga", "Ga", "Sb", "Sb", "Sb", "Ga", "Ga", "Ga", "Sb", "Sb", "Sb", "Ga", "Ga", "Ga", "Sb", "Sb", "Sb", "Ga", "Ga", "Ga", "Sb", "Sb", "Sb", "Ga", "Ga", "Ga", "Sb", "Sb", "Ga", "Ga", "Sb", "Ga", "Ga", "Sb", "Ga", "Sb", "Ga", "Sb", "Rh", "Rh", "Sb", "Ga", "Sb", "Ga", "Ga", "Sb", "Rh", "Rh", "Rh", "Ga", "Rh", "Rh", "Rh", "Rh", "Rh", "Rh", "V", "Rh", "V", "V", "V", "Rh", "Rh", "Rh", "Rh", "Rh", "Rh", "Rh", "Rh", "Rh", "Rh", "Rh", "Rh", "V", "V", "V", "V", "Rh", "Rh", "Rh", "Rh", "Rh", "Rh", "Rh", "Rh", "Rh", "Rh", "Rh", "Rh", "V", "V", "V", "V", "Rh", "Rh", "Rh", "Rh", "Rh", "Rh", "Rh", "Rh", "Rh", "Rh", "Rh", "Rh", "V", "V", "V", "V"], "cartesian_positions_angstrom": [[-6.005, 9.543, -16.222], [-1.665, 1.867, -16.21], [-8.168, 6.488, -16.217], [0.506, 4.949, -16.203], [-5.996, 4.943, -16.159], [-3.818, 3.379, -16.164], [-1.646, 6.476, -16.137], [-3.837, 8.013, -16.158], [0.522, 2.679, -14.928], [2.674, 5.712, -14.934], [-3.833, 5.719, -14.861], [-3.883, 10.358, -14.917], [-1.698, 8.762, -14.863], [-6.035, 7.268, -14.882], [-1.621, 4.133, -14.844], [0.555, 7.219, -14.785], [2.505, 3.6, -13.623], [0.319, 0.552, -13.576], [-3.928, 3.506, -13.539], [-1.745, 6.447, -13.489], [-6.119, 4.977, -13.427], [0.417, 5.048, -13.421], [-3.915, 8.083, -13.388], [-1.74, 2.041, -13.096], [-4.125, 10.589, -12.369], [-3.868, 5.723, -12.204], [-6.215, 7.423, -12.085], [-1.636, 8.652, -12.052], [0.531, 7.13, -11.839], [0.448, 3.06, -11.843], [-2.179, 4.075, -11.324], [-0.095, 5.14, -10.258], [-2.776, 2.18, -9.973], [1.99, 3.069, -9.852], [-4.423, 10.643, -9.718], [-4.151, 4.756, -9.642], [-2.06, 9.437, -9.535], [0.055, 6.007, -7.642], [-6.537, 7.696, -7.637], [-4.32, 12.244, -7.59], [2.179, 7.587, -7.538], [-2.045, 7.678, -7.572], [-4.261, 6.26, -7.515], [-4.336, 4.599, -5.42], [-4.336, 10.731, -5.42], [0.0, 4.599, -5.42], [-2.168, 9.198, -5.42], [-6.504, 9.198, -5.42], [-2.168, 3.066, -5.42], [-2.168, 7.665, -3.252], [-6.504, 7.665, -3.252], [-2.168, 1.533, -3.252], [-4.336, 6.132, -3.252], [-4.336, 12.264, -3.252], [0.0, 6.132, -3.252], [-4.336, 4.599, -1.084], [-4.336, 10.731, -1.084], [0.0, 4.599, -1.084], [-2.168, 9.198, -1.084], [-6.504, 9.198, -1.084], [-2.168, 3.066, -1.084], [-2.168, 7.665, 1.084], [-6.504, 7.665, 1.084], [-2.168, 1.533, 1.084], [-4.336, 6.132, 1.084], [4.336, 6.132, 1.084], [0.0, 6.132, 1.084], [-4.336, 4.599, 3.252], [-4.336, 10.731, 3.252], [0.0, 4.599, 3.252], [-2.168, 9.198, 3.252], [-6.504, 9.198, 3.252], [-2.168, 3.066, 3.252], [-2.168, 7.665, 5.42], [-6.504, 7.665, 5.42], [-2.168, 1.533, 5.42], [-4.336, 6.132, 5.42], [4.336, 6.132, 5.42], [0.0, 6.132, 5.42], [-4.362, 10.61, 7.492], [-4.282, 4.574, 7.516], [2.101, 3.059, 7.557], [-2.094, 9.179, 7.614], [-0.011, 4.63, 7.653], [-2.163, 2.997, 7.704], [-4.249, 6.206, 9.554], [-6.627, 7.439, 9.557], [4.089, 6.062, 9.547], [-2.007, 7.649, 9.763], [0.529, 5.899, 9.945], [-2.466, 2.599, 10.42], [2.504, 6.312, 11.289], [-0.137, 7.453, 11.764], [-4.633, 10.424, 12.029], [-0.3, 2.449, 12.079], [-4.345, 5.562, 12.14], [-6.67, 7.373, 12.221], [-2.245, 8.768, 12.303], [-0.188, 5.229, 13.277], [-6.75, 5.074, 13.387], [1.771, 3.533, 13.399], [-4.651, 8.148, 13.495], [-2.55, 1.803, 13.532], [-2.378, 6.538, 13.598], [-0.254, 0.438, 13.584], [-4.468, 3.45, 13.648], [-0.491, 2.864, 14.729], [1.85, 5.837, 14.934], [-4.655, 5.847, 14.94], [-4.717, 10.435, 14.865], [-2.465, 8.915, 14.926], [-6.815, 7.4, 14.911], [-2.541, 4.319, 14.967], [-0.407, 7.45, 15.031], [-6.885, 5.109, 16.163], [1.762, 3.517, 16.151], [-0.359, 0.572, 16.213], [-4.683, 8.177, 16.204], [-0.348, 5.089, 16.228], [-2.51, 6.628, 16.243], [-2.546, 2.026, 16.231], [-4.698, 3.58, 16.266], [-4.732, 10.49, 17.519], [-0.363, 7.397, 17.589], [-6.86, 7.396, 17.548], [-2.523, 4.33, 17.562], [-2.549, 8.947, 17.544], [1.802, 5.876, 17.515], [-4.724, 5.892, 17.546], [-0.377, 2.806, 17.533], [-4.701, 3.578, 18.918], [-6.883, 5.096, 18.869], [-0.364, 0.509, 18.893], [-2.54, 2.036, 18.894], [-2.548, 6.636, 18.906], [-4.703, 8.188, 18.885], [1.79, 3.574, 18.869], [-0.379, 5.11, 18.896], [-2.55, 8.946, 20.231], [1.808, 5.864, 20.229], [-4.727, 5.889, 20.231], [-0.368, 2.804, 20.22], [-0.379, 7.408, 20.236], [-4.715, 10.474, 20.216], [-2.542, 4.347, 20.224], [-6.872, 7.41, 20.227], [-2.543, 2.05, 21.544], [-4.714, 3.577, 21.561], [-6.888, 5.109, 21.564], [-0.374, 0.515, 21.577], [-0.377, 5.103, 21.546], [-2.544, 6.64, 21.555], [-4.708, 8.182, 21.581], [1.792, 3.568, 21.564], [-0.386, 7.416, 22.872], [-4.716, 10.477, 22.908], [-2.56, 4.355, 22.874], [-6.873, 7.403, 22.922], [1.803, 5.877, 22.903], [-2.542, 8.951, 22.93], [-0.365, 2.805, 22.905], [-4.715, 5.869, 22.942]]}}], "notes_on_the_results": {"notes": ["in its cell the two crystals have mixed, so the interface isn't abrupt: the barrier there is that of the mixed layer found, and not of the contact's own crystal and face, and the interface energy includes the heat of that reaction, as far as this thin cell and short search let it go", "the search could add or remove atoms at the chemical potentials given, as if from a reservoir, and the interface energy includes what that gained; had the two crystals been their only source, with pure elements left over, the same cells would give 0.73 J/m², or less if those elements reacted in turn", "the calculated gap is 0.2 to 0.4 eV narrower than the measured one"]}, "run_times": ["structure search with the learned potential PET-MAD, 3 runs (112 to 162 atoms): 551 to 1,530 s each on 16 vCPUs (AMD EPYC).", "r²SCAN relaxation in our DFT code (162 atoms): 227 s on 16 vCPUs (Intel Xeon).", "r²SCAN single point in our DFT code (162 atoms): 651 s on 60 vCPUs (AMD EPYC)."]}